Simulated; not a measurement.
{"formula": "B2CS", "space_group": "I-42d", "property": "point defect", "of": {"defect": "B vacancy"}, "method": {"name": "HSE06 supercell at one k-point, with the atoms held where r²SCAN left them after a search in PBEsol, and corrected for its size", "program": "VASP 6.6.1, with our DFT code for the band gap and the permittivities, and pydefect 0.10.1 for the correction"}, "notes": ["Charges from +3 to −3 were calculated, in a supercell of 96 atoms whose images lie 9.7 Å apart. There, at one mean-value k-point, away from Γ, VASP relaxed 40 defect structures with PBEsol, and then, with r²SCAN, the best at each charge that the defect held. A relaxation stops, often at its first step in the second functional, once it is predicted to gain under 4 meV more in the first or 8 meV in the second, and that gain is counted. One that runs out of steps may have up to 50 meV left. The size correction (after Kumagai and Oba) uses a static permittivity of 8.2 to 9.3 by axis.", "VASP then ran HSE06 on six of the defect's structures and on the perfect cell, with the atoms held. Those are the states that were stable in r²SCAN or might become so, and the hybrid hasn't tested any other charge. The valence-band top is the perfect cell's highest level, moved by r²SCAN's step from its k-point to the true top, and the gap of 2.2 eV is HSE06's by our DFT code.", "At a charge of −1 or above, the vacancy's holes can bond the anions around it in many ways. So further starting structures brought those anions together, or moved one towards the empty site. The most promising new structures, if any, were also relaxed in r²SCAN, and count where it finds them clearly lower. A still lower one isn't ruled out.", "Each charge's spin was chosen at a k-point that splits degenerate levels, and in PBEsol unless another came close there, so a higher one may be the true one.", "The remaining notes are on the crystal's structure and ground state.", "The gap in r²SCAN is typically 20 to 30% too narrow, by our tests."], "caution": "Some of these results are doubtful; see the notes after them.", "values": {"host_band_gap_eV": 2.22, "stable_charges": [1, 0, -1], "transition_levels": [{"charges": "+1/0", "above_valence_band_eV": 0.05, "below_conduction_band_eV": 2.17}, {"charges": "0/-1", "above_valence_band_eV": 0.56, "below_conduction_band_eV": 1.66}]}, "structure": {"cell": {"a": 4.149, "c": 8.201}, "sites": [["B", "8d", 0.1853, 0.25, 0.125], ["C", "4a", 0, 0, 0], ["S", "4b", 0, 0, 0.5]], "relaxed_in": "r²SCAN", "starting_structure": "a calculated one from the Alexandria database"}, "ground_state": {"method": "r²SCAN", "program": "our DFT code", "energy_above_hull_meV_per_atom": 75, "magnetic_order": "none"}, "notes_on_the_results": {"notes": ["As the Fermi level rises through the gap, the defect's charge goes from +1 to 0, then −1. (+1/0) lies 0.05 eV above the valence-band top and 2.17 eV below the conduction-band bottom. (0/−1) lies 0.56 eV above the valence-band top and 1.66 eV below the conduction-band bottom.", "Counting from the valence-band top, the study from r²SCAN's energies, in the same gap, has (+1/0) at 0.12 eV; (0/−1) at 0.66 eV.", "At a charge of −1, with two unpaired electrons and 56% of the atoms' spin on two C, its 2 nearest C (at first 1.65 Å away) move about 0.3 Å outwards, and its 2 nearest S (at first 1.96 Å away) move about 0.05 Å inwards. At a charge of 0, with one unpaired electron and 54% of the atoms' spin on one C, its 2 nearest C (at first 1.65 Å away) move about 0.3 Å outwards, and its 2 nearest S (at first 1.96 Å away) move about 0.05 Å inwards. At a charge of +1, its 2 nearest C (at first 1.65 Å away) move about 0.35 Å outwards, and its 2 nearest S (at first 1.96 Å away) move about 0.05 Å inwards.", "The level (+1/0) lies so near the valence-band top that the charge +1 may not be stable."], "on_the_method": {"known_error": "This sort of defect wasn't checked systematically, but donors' levels deeper than 0.1 eV were 0.3 eV from measured ones on average, and anion vacancies' 0.5 eV."}}, "run_times": {"this_property": ["Our DFT code, r²SCAN single point (8 atoms, 128 k-points): 4 s on 4 vCPUs (Intel Xeon).", "Our DFT code, HSE06 single point with band energies (8 atoms, 147 k-points, bands at 1 k-point): 2.6 min on 16 vCPUs (Intel Xeon).", "Our DFT code, r²SCAN single point with band energies (8 atoms, 245 k-points, bands at 4 k-points): 5 s on 4 vCPUs (Intel Xeon).", "Our DFT code, r²SCAN DFPT Γ-point phonons, permittivity and Born charges with their ground state (8 atoms, 200 k-points, 11×11×11 k-mesh for the density and further k-points of its own for the field's response): 18 s on 16 vCPUs (AMD EPYC).", "pydefect, finite-size charge corrections, 51 runs: 2 to 4 s each on 4 vCPUs, summing to 2.0 min.", "Its runs, timed or not, include those on the perfect crystal, and the semilocal search for the defect's structures."]}}